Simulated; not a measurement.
{"material": "rutile TiO₂ with 3 V for Ti and 1 Li for Ti in 16 formula units, in the lowest arrangement found, stress-free", "wanted": "its energy against competing phases", "series": ["rutile TiO₂ with 3 M for Ti and 1 Li for Ti in 16 formula units, in the lowest arrangement found, stress-free: M changes"], "method": "Plane-wave PAW DFT in VASP 6.6.1 (a patched build, r10), at 0 K and without spin, in a neutral periodic cell, Ti₁₂V₃LiO₃₂. It has a cutoff of 600 eV, mostly the GW potentials, a correction for Pulay stress, and 8 k-points, moved a quarter of a step off Γ. The learned potential PET-MAD relaxed all 90 distinct arrangements of the added and missing atoms. It then searched for distortions from 222 shaken starts, and PBEsol relaxed its lowest 6 minima and went on from the lowest. The arrangements had two searches, of which the second and longer favoured symmetric ones, and replaced the first only if PBEsol put it 3 meV per formula unit lower. As the cell repeats, its added V and Li atoms form endless rows of sites under 4.7 Å apart. Each functional relaxed the atoms and the lattice itself, and went on downhill wherever a vibration at Γ was unstable, alone or with a strain, whose stiffness was taken from the learned potential. So only distortions with this cell's period were tried. Each other phase has its own search and relaxations, in a cell and on a k-mesh of its own. The α-PbO₂-type cell had no test of its vibrations in DFT. HSE06's energies are for the r²SCAN+rVV10 structures, as PBEsol's on a fine k-mesh plus the hybrid's change from it on a coarse one.", "definitions": "A formula unit is that of the undoped host, TiO₂, with its share of any added or missing atoms. Energies have no zero-point or thermal part, and no surfaces. A cell's framework is the bonds of the cations on Ti's sites, up to 1.3 times each one's mean length. The cell counts as its phase while it keeps most of the ideal framework's bonds, gains few others, and keeps roughly its shape, so it may be tilted, distorted, or rebuilt around a dopant. Coordinations are Hoppe's effective ones.", "known_errors": ["Against measurements, where the first method is judged by marks that were set beforehand.", "The enthalpy from undoped rutile to anatase, brookite and α-PbO₂-type TiO₂, in r²SCAN+rVV10, PBEsol, the LDA and HSE06: 3 changes are off by 169%, 287%, 240% and 305% of their mean size (mark 50%); the sign is right in 0, 0, 0 and 0 of 3 (mark 100%). That misses.", "Every method here puts undoped anatase, brookite and α-PbO₂-type TiO₂ below rutile, though all three are measured to lie above it.", "In four cases, finer k-meshes moved these energies by up to 1.5 meV per formula unit (6% of that difference), and HSE06's by up to 4 meV (1% of that one).", "A doped cell is one arrangement, and not an average over them. So the arrangement, and the cell's shape, can decide the sign of a change, and of a trend with the share.", "The learned potential slightly favours polar forms. Of the first 135 cells that were searched again from another seed, two ended lower, by 1 and 4 meV per formula unit. "], "the anatase phase's energy over the rutile one's, in meV per formula unit": {"r²SCAN+rVV10": -2.9, "PBEsol": -55.5, "LDA": -28.5, "HSE06": -84.9, "methods_agree_on_the_sign": "yes"}, "the α-PbO₂-type phase's energy over the rutile one's, in meV per formula unit": {"r²SCAN+rVV10": -20.9, "PBEsol": -14.8, "LDA": -23.2, "HSE06": 1.5, "methods_agree_on_the_sign": "too close to tell"}, "changes": {"from": "rutile TiO₂, stress-free", "the anatase phase's energy over the rutile one's, in meV per formula unit": {"r²SCAN+rVV10": 1.4, "PBEsol": 7.3, "LDA": 6.1, "HSE06": 6.4, "methods_agree_on_the_sign": "too close to tell"}, "the α-PbO₂-type phase's energy over the rutile one's, in meV per formula unit": {"r²SCAN+rVV10": 5.7, "PBEsol": 7.6, "LDA": 5.3, "HSE06": 7.7, "methods_agree_on_the_sign": "yes"}}, "each_phase_in_r²SCAN+rVV10": {"rutile": {"space_group": "P1", "a_b_c_A": [4.584, 4.585, 2.934], "volume_per_formula_unit_A3": 30.83, "mean_bond_A_and_coordination": {"Ti": [1.944, 5.8], "V": [1.778, 4.1], "Li": [2.043, 5.9]}, "framework's_bonds": {"ideal": 96, "lost": 0, "new": 0}, "largest_shift_from_an_ideal_site_A": 0.3, "HSE06_gap_eV": 2.85}, "anatase": {"space_group": "P1", "a_b_c_A": [3.765, 3.787, 9.403], "volume_per_formula_unit_A3": 33.52, "mean_bond_A_and_coordination": {"Ti": [1.941, 5.8], "V": [1.785, 4.4], "Li": [2.037, 5.3]}, "framework's_bonds": {"ideal": 96, "lost": 0, "new": 0}, "largest_shift_from_an_ideal_site_A": 0.32, "HSE06_gap_eV": 3.33}, "α-PbO₂-type": {"space_group": "P1", "a_b_c_A": [4.509, 5.506, 4.873], "volume_per_formula_unit_A3": 30.25, "mean_bond_A_and_coordination": {"V": [1.78, 4.2], "Ti": [1.933, 5.4], "Li": [2.071, 5.8]}, "framework's_bonds": {"ideal": 96, "lost": 0, "new": 0}, "largest_shift_from_an_ideal_site_A": 0.21, "HSE06_gap_eV": 3.59}}, "run_times": ["a search with the learned potential PET-MAD, 3 runs (48 atoms): 283 to 510 s each on 16 vCPUs (AMD EPYC, Intel Xeon).", "a search with the learned potential PET-MAD, 3 runs (48 atoms): 378 to 512 s each on 32 vCPUs (AMD EPYC).", "PBEsol relaxation in VASP, 19 runs (48 atoms): 148 to 1,232 s each on 32 vCPUs (AMD EPYC, Intel Xeon).", "PBEsol forces on displaced atoms in VASP, 35 runs (48 atoms): 1,060 to 3,052 s each on 32 vCPUs (AMD EPYC, Intel Xeon).", "r²SCAN+rVV10 relaxation in VASP, 6 runs (48 atoms): 473 to 2,684 s each on 32 vCPUs (AMD EPYC, Intel Xeon).", "PBEsol permittivity and Born charges by perturbation theory in VASP, 3 runs (48 atoms): 1,716 to 3,185 s each on 32 vCPUs (AMD EPYC, Intel Xeon).", "r²SCAN+rVV10 forces on displaced atoms in VASP, 17 runs (48 atoms): 928 to 2,511 s each on 32 vCPUs (AMD EPYC, Intel Xeon).", "r²SCAN+rVV10 relaxation under constant forces in VASP, 5 runs (48 atoms): 1,907 to 2,977 s each on 32 vCPUs (AMD EPYC, Intel Xeon).", "r²SCAN+rVV10 levels on a fine mesh in VASP (48 atoms): 1,172 s on 32 vCPUs (AMD EPYC).", "PBEsol relaxation under constant forces in VASP, 3 runs (48 atoms): 653 to 1,269 s each on 32 vCPUs (AMD EPYC, Intel Xeon).", "PBEsol levels on a fine mesh in VASP, 4 runs (48 atoms): 820 to 1,267 s each on 32 vCPUs (AMD EPYC, Intel Xeon).", "LDA relaxation in VASP, 3 runs (48 atoms): 233 to 1,407 s each on 32 vCPUs (AMD EPYC).", "LDA forces on displaced atoms in VASP, 7 runs (48 atoms): 275 to 2,217 s each on 32 vCPUs (AMD EPYC, Intel Xeon).", "LDA permittivity and Born charges by perturbation theory in VASP (48 atoms): 3,415 s on 32 vCPUs (AMD EPYC).", "LDA relaxation under constant forces in VASP, 2 runs (48 atoms): 741 to 769 s each on 32 vCPUs (AMD EPYC, Intel Xeon).", "LDA levels on a fine mesh in VASP (48 atoms): 941 s on 32 vCPUs (AMD EPYC).", "HSE06 single point in VASP, 3 runs (48 atoms): 1,567 to 1,713 s each on 32 vCPUs (AMD EPYC).", "dielectric-dependent hybrid single point in VASP (48 atoms): 1,319 s on 32 vCPUs (Intel Xeon)."]}